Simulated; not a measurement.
{"formula": "ScSnTaO6", "space_group": "P4_2nm", "property": "orbital make-up of the electronic states", "method": {"name": "r²SCAN, with Löwdin's projections of the states", "program": "our DFT code", "known_error": "In our tests on 61 crystals, our DFT code and VASP agreed within 0.05 eV on a centre and 1 point on a share nine times in ten, but another choice of orbitals often changes a share by 10 to 60% of itself, and typically moves a centre by 0.1 eV, or by 0.3 for an early metal's d and 0.7 for a metal's p."}, "notes": ["Our DFT code projects the states on free atoms' orbitals, made orthogonal by Löwdin's method, and our own script averages over energy, so counts and shares are approximate.", "A shell's centre is the mean energy of the middle 80% of its filled states, over all its element's atoms, and its marks are the means around their 10% and 90% points. Its count includes its share of the bonds, so a formally empty shell has one too.", "What a shell has below the lowest energy that is counted, as in the 2s bands of N, O and F, is left out, so its count can be short.", "Energies are from the valence-band top, and states are counted down to −12 eV, or −17 for Sn 5s. A shell may have gaps between its marks, so its centre is a mean and needn't be a level. Weight in a distant band can pull a mark far out, and the centre too.", "The shares of the highest filled and the lowest empty state are means over any states that are degenerate with them. Those within 0.3 eV can differ, since a flatter band nearby can outweigh that state.", "The rest of the states lies in shells that aren't named, such as most elements' outer s, or in no orbital, as between the atoms. Most metals' empty p shells aren't projected on, so their neighbours' counts and shares take in part of that weight.", "The d shell of Sc is wide enough to take in part of the neighbours' states, so its weight in the filled states can be too high.", "These states are calculated without spin–orbit coupling, which would split Sn 5p and Ta 5d.", "The remaining notes are on the crystal's structure and ground state.", "In a wide-gap oxide of Ti, V, Nb, Ta, Mo or W, the gap in r²SCAN is typically 0 to 15% below the measured edge of absorption, by our tests."], "values": {"filled_shells": {"Sc 3d": {"electrons_per_atom": 1.1, "centre_eV": -2.94, "lower_mark_eV": -5.1, "upper_mark_eV": -1.3}, "Sn 5s": {"electrons_per_atom": 0.6, "centre_eV": -6.74, "lower_mark_eV": -7.0, "upper_mark_eV": -4.5}, "Sn 5p": {"electrons_per_atom": 0.8, "centre_eV": -4.29, "lower_mark_eV": -5.3, "upper_mark_eV": -2.2}, "Ta 5d": {"electrons_per_atom": 2.3, "centre_eV": -3.89, "lower_mark_eV": -5.6, "upper_mark_eV": -2.2}, "O 2p": {"electrons_per_atom": 5.0, "centre_eV": -2.49, "lower_mark_eV": -5.0, "upper_mark_eV": -0.8}}, "shares_within_0.3_eV_of_the_valence_band_top_percent": {"O 2p": 99, "the rest": 1}, "shares_within_0.3_eV_of_the_conduction_band_bottom_percent": {"Ta 5d": 47, "Sn 5s": 21, "Sc 3d": 16, "O 2p": 11, "Sn 5p": 1, "the rest": 4}, "shares_of_the_highest_filled_state_percent": {"O 2p": 99}, "shares_of_the_lowest_empty_state_percent": {"Ta 5d": 48, "Sn 5s": 22, "Sc 3d": 17, "O 2p": 9, "the rest": 4}}, "structure": {"cell": {"a": 4.769, "c": 9.457}, "sites": [["Sc", "2a", 0, 0, 0], ["Sn", "2a", 0, 0, 0.3318], ["Ta", "2a", 0, 0, 0.6678], ["O", "4c", 0.1896, 0.1896, 0.5038], ["O", "4c", 0.1945, 0.1945, 0.8228], ["O", "4c", 0.2036, 0.2036, 0.1693]], "relaxed_in": "r²SCAN", "starting_structure": "a calculated one from the Alexandria database"}, "ground_state": {"method": "r²SCAN", "program": "our DFT code", "energy_above_hull_meV_per_atom": 36, "magnetic_order": "none"}, "run_times": {"this_property": ["Our DFT code, r²SCAN single point with density of states (18 atoms, 108 k-points, 864-point k-mesh for the density of states): 29 s on 16 vCPUs (AMD EPYC)."]}}